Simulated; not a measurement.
{"film": "amorphous In–Ga–Zn oxide (In:Ga:Zn = 3:1:2)", "defect": "one H in an oxygen vacancy", "method": "Plane-wave PAW DFT in VASP 6.6.1, with the potentials In_d, Ga_d_GW, Zn, O and H, at 450 eV, in a periodic amorphous cell of about 72 metal atoms, made self-consistent at the one k-point (¼, ¼, ¼). Each run begins with a rough one in PBEsol, which in a charged cell gives a BRMIX warning, as it starts from neutral atoms. Every run is a single point at a structure that r²SCAN relaxed in our DFT code, in a cell that a learned potential had quenched. A defect's structure is a minimum from a search about one site. It needn't be the lowest there, nor its charge the stable one. The cell has one defect for about 100 O, and a uniform background cancels any charge. Its O are matched to the perfect film's by the least movement, which also names any vacant site, and a distance from the defect is from the nearest of that site and its H. r²SCAN and LAK are meta-GGAs, and HSE06 is a screened hybrid. A quadrupole coupling, as NMR sees it, is C_Q = eQV_zz/h, where V_zz is the largest principal value in size of the electric field gradient at the nucleus, with the atoms at rest and no spin. η is that tensor's asymmetry, from 0 to 1, and near 1 the sign of C_Q means little. Q is 2.85783 for ²H, −25.58 for ¹⁷O, 772 for ¹¹⁵In, 107 for ⁷¹Ga and 122 for ⁶⁷Zn, in mb (Pyykkö, Mol. Phys. 116, 1328, 2018), the last good to 8%. The cores are frozen, so their polarisation is left out. The atoms described are any H, any hydroxyl's O, the nearest metal to any H on metal and, where electrons are trapped, the nearby metal or pair of metals whose spheres gain most s electrons in r²SCAN. Beside an H, those must also match the metals that hold the electrons in our DFT code. If that leaves no O or no metal, the most changed one is added, which is that within 4 Å whose 1s level the defect moves most, up or down. In, Ga and Zn count as bonded to O within 2.65, 2.35 and 2.5 Å, and to H within 2.45, 2.2 and 2.25, and H to O within 1.3.", "film's_making": "The film is modelled by 7 cubic, periodic and stoichiometric cells of 168 atoms, with no surface and no hydrogen of their own. A learned potential cooled each from a melt, at 10 K/ps from 1,900 to 700 K, at no pressure. 1 more of this film's cells was dropped for beginning to crystallise. r²SCAN relaxed the cells to zero pressure, though a cube keeps a shear stress of about 1 GPa, and aged them: it put a vacancy (neutral, and +2) or a proton at each O, or a hydride beside each metal atom, relaxed, undid that and relaxed again, and kept any form that was over 0.04 eV lower with no O–O or metal–metal bond. A wider search can still find lower ones. A sputtered or ALD film isn't made so, and its structure may differ.", "known_errors": "Against PySCF's r²SCAN with all electrons in 11 small molecules, the gradients at In, Ga and Zn were on average 10 to 12% too small with the usual potentials, and 2 to 4% with semicore ones, which free the next s and p shells. With either they were about 4% too small at O, and 3% too large at H. In four cells of amorphous InGaZnO₄, semicore potentials raised In's by 10%, Ga's by 9% and Zn's by 4%. No value here is corrected for that. In five defects' cells with the usual potentials, a cutoff of 600 eV or four k-points moved an element's in r²SCAN by under 1% on average. No larger cell was tried, and no second code has repeated a film.", "lab_check": "Against seven measured couplings of Zn, Ga and O in crystalline oxides and hydroxides, r²SCAN's median miss was 20%, which misses our bar of 15%, LAK's 20% and HSE06's 18%. r²SCAN's were 20 to 26% too small at three Ga, 43% at the one Zn, and up to 17% too large at three O. With semicore potentials, which we tried afterwards, its median miss was 18%. We found none at In or H, or in a film.", "series": "Quadrupole couplings: single H atoms in oxygen vacancies in amorphous In–Ga–Zn oxide (In:Ga:Zn = 3:1:2)", "cell": {"name": "cell 6, site 94", "atoms_with_no_defect": "In36 Ga12 Zn24 O96", "side_Å": 12.86, "film's_density_g/cm³": 6.19}, "charge": "+1", "hydrogen_is": "H on metal", "metals_about_the_vacant_site_in_the_perfect_film": "In2GaZn", "atoms_within_4_Å_of_the_defect_or_described_below,_by_their_numbers_in_this_cell,_xyz_in_Å": "the vacant site: 0.13 0.09 0.27; H 167: 0.00 0.00 0.00; Zn 69: -0.40 -0.81 -1.46; In 29: -1.49 -0.76 1.21; Ga 46: 1.75 -0.67 1.77; O 139: 1.29 1.14 2.01; In 33: -0.69 2.28 1.05; O 75: 0.44 -2.00 1.66; O 146: -2.00 -1.73 -0.63; O 76: -2.46 1.23 0.26; O 96: -1.23 0.75 2.65; O 154: -0.37 2.59 -1.12; O 97: 1.02 -2.19 -1.59; O 164: -1.05 0.50 -2.70; O 131: 3.06 -0.87 0.58; Zn 52: 2.74 -1.03 -1.27; In 24: 0.82 1.75 -2.77; O 112: 2.28 0.36 -2.50; Zn 68: 2.54 2.43 1.39; In 32: -2.35 1.95 -1.82; In 11: 0.67 -3.50 0.05; O 134: 1.01 3.71 1.02; In 5: 0.49 0.79 4.00", "nuclei": [{"nucleus": "²H of atom 167", "is": "an H on metal", "neighbours_(and_how_many_O_each_metal_has)": "Zn at 1.71 Å (3 O), In at 2.07 Å (5 O); nearest O at 2.64 and 2.65 Å", "C_Q_MHz": {"r²SCAN": 0.032, "LAK": 0.033, "HSE06": 0.033}, "η": {"r²SCAN": 0.67, "LAK": 0.68, "HSE06": 0.67}}, {"nucleus": "¹⁷O of atom 75", "is": "the most changed O within 4 Å", "neighbours_(and_how_many_O_each_metal_has)": "Ga at 1.87 Å (4 O), In at 2.21 Å (5 O), In at 2.34 Å (5 O), In at 2.52 Å (6 O)", "from_the_defect_Å": 2.53, "in_the_perfect_film": "Ga at 1.93 Å (5 O), In at 2.15 Å (5 O), In at 2.28 Å (6 O), In at 2.58 Å (6 O)", "moved_from_there_Å": 0.18, "in_the_perfect_film_in_r²SCAN": {"C_Q_MHz": -2.64, "η": 0.96}, "C_Q_MHz": {"r²SCAN": -2.32, "LAK": -2.19, "HSE06": -2.41}, "η": {"r²SCAN": 0.54, "LAK": 0.54, "HSE06": 0.52}}, {"nucleus": "⁶⁷Zn of atom 69", "is": "the nearest metal to an H on metal", "neighbours": "O at 1.92, 1.98 and 2.03 Å; H at 1.71 Å; nearest metal In at 2.88 Å", "from_the_defect_Å": 1.71, "in_the_perfect_film": "O at 1.92, 1.98, 1.99 and 2.05 Å; nearest metal In at 2.94 Å", "moved_from_there_Å": 0.04, "in_the_perfect_film_in_r²SCAN": {"C_Q_MHz": -17.7, "η": 0.56}, "C_Q_MHz": {"r²SCAN": -18.3, "LAK": -18.5, "HSE06": -18.7}, "η": {"r²SCAN": 0.52, "LAK": 0.54, "HSE06": 0.52}}], "other_atoms_within_4_Å": {"columns": "the atom (and its neighbours), its distance from the defect in Å, C_Q in MHz in the perfect film in r²SCAN, the same here in r²SCAN, LAK and HSE06, and η here in r²SCAN", "rows": ["In 29 (5 O and 1 H, was 6 O) 2.06 359 293 293 308 0.21", "Ga 46 (4 O, was 5 O) 2.33 -6.5 18.4 18.5 19.0 0.79", "O 139 (In2GaZn) 2.34 2.30 2.34 2.19 2.43 0.59", "In 33 (6 O, was 7 O) 2.47 -122 236 234 249 0.19", "O 146 (InGaZn2) 2.72 3.14 3.16 2.98 3.32 0.25", "O 76 (In4) 2.76 4.22 3.93 3.67 4.18 0.47", "O 96 (In4, was In4Zn) 2.82 -2.10 -2.41 -2.27 -2.55 0.04", "O 154 (In4) 2.85 2.85 2.68 2.51 2.84 0.92", "O 97 (InGaZn2) 2.89 -2.19 -2.01 -1.89 -2.17 0.21", "O 164 (In3Zn) 2.94 -1.97 2.02 2.00 -2.01 0.93", "O 131 (GaZn2) 3.09 4.77 5.07 4.70 5.27 0.31", "Zn 52 (4 O) 3.20 -21.0 -20.2 -20.5 -21.1 0.77", "In 24 (5 O) 3.38 123 112 111 120 0.68", "O 112 (In2Zn) 3.41 5.27 5.34 4.93 5.63 0.58", "Zn 68 (4 O) 3.54 -25.6 24.4 24.9 25.0 0.86", "In 32 (6 O) 3.56 -129 -112 -111 -119 0.21", "In 11 (5 O) 3.57 -215 -235 -233 -248 0.37", "O 134 (In3Zn) 3.80 2.13 1.87 1.67 2.08 0.40", "In 5 (6 O) 3.81 -105 -136 -136 -144 0.73"]}, "run_times": ["r²SCAN ground state, with core levels and field gradients, in VASP, 2 runs (168 atoms): 464 to 914 s each on 16 vCPUs (AMD EPYC, Intel Xeon).", "LAK ground state, with core levels and field gradients, in VASP (168 atoms): 1,061 s on 16 vCPUs (Intel Xeon).", "HSE06 ground state, with core levels and field gradients, in VASP (168 atoms): 3,376 s on 16 vCPUs (Intel Xeon)."]}